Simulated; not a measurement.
{"formula": "K2In2Sb2O", "space_group": "C2/m", "property": "relaxed structure and formation energy", "method": {"name": "r²SCAN+rVV10", "program": "dft"}, "notes": ["A learned potential took the relaxation's first steps, and DFT finished it. No distortion of lower symmetry was looked for, except any that an order of spins or orbitals brings, so the crystal may be unstable against one.", "The values with spin–orbit coupling rest on a further run, with no atom moved. All the others leave it out.", "The hull is built from a list of measured and predicted phases of these elements, in the same method. Most of those were relaxed by a learned potential and then loosely by DFT, which in a few left the potential's cell as it was.", "The formation energy is relative to bcc K, fcc In, rhombohedral Sb and O₂ molecules.", "Our list of phases has no other structure of this formula, so none was compared.", "The gap of an oxide of Zn, Cd, In or tetravalent Sn in r²SCAN+rVV10 is often half the real one."], "values": {"formation_energy_eV_per_atom": -0.835, "energy_above_hull_meV_per_atom": 52, "cohesive_energy_eV_per_atom": 3.06, "band_gap_eV": 0.79, "gap_is_direct": false, "least_direct_gap_eV": 0.9, "density_g_per_cm3": 4.7, "volume_Å3_per_atom": 28.63, "magnetic_order": "none", "formation_energy_with_spin_orbit_eV_per_atom": -0.837, "band_gap_with_spin_orbit_eV": 0.72, "least_direct_gap_with_spin_orbit_eV": 0.85, "dimensions_of_bonding": 3, "is_polar": false, "nearest_neighbours_Å": {"In–O": 2.09, "In–Sb": 2.85, "K–O": 2.97}, "neighbours": {"K": "2 O at 2.97 Å (98° apart), 5 Sb (1 at 3.55, 2 at 3.68 and 2 at 3.82 Å) and 4 In (2 at 3.56 and 2 at 3.70 Å) [1 more Sb at 4.53 Å]", "In": "1 O at 2.09 Å and 3 Sb (2 at 2.85 and 1 at 2.94 Å) [InOSb₃ tetrahedron, angles 104 to 117°]", "Sb": "3 In (2 at 2.85 and 1 at 2.94 Å) and 5 K (1 at 3.55, 2 at 3.68 and 2 at 3.82 Å) [1 more K at 4.53 Å]", "O": "2 In at 2.09 Å (180° apart) and 4 K at 2.97 Å [OIn₂K₄ octahedron, angles 82 to 98°]"}, "shortest_distances_of_other_pairs_Å": {"In–In": 3.55, "K–K": 3.9}, "lowest_mixture_of_other_formulas": [{"formula": "K2In2Sb3", "space_group": "P2_1/c", "share_of_atoms": 0.5, "formation_energy_eV_per_atom": -0.485, "structure_is_from": "the Materials Project"}, {"formula": "KInO2", "space_group": "R-3m", "share_of_atoms": 0.286, "formation_energy_eV_per_atom": -1.88, "structure_is_from": "the Materials Project"}, {"formula": "KInSb", "space_group": "C2/m", "share_of_atoms": 0.214, "formation_energy_eV_per_atom": -0.501, "structure_is_from": "Alexandria"}], "energy_above_that_mixture_meV_per_atom": 52}, "structure": {"cell": {"a": 13.295, "b": 4.472, "c": 7.849, "beta": 120.81}, "sites": [["K", "4i", 0.4587, 0, 0.7231], ["In", "4i", 0.1747, 0, 0.0717], ["Sb", "4i", 0.1871, 0, 0.7089], ["O", "2a", 0, 0, 0]], "relaxed_in": "r²SCAN+rVV10", "before_relaxation": {"source": "a calculated one from the Alexandria database", "space_group": "C2/m", "cell": {"a": 13.532, "b": 4.543, "c": 8.18, "beta": 121.17}, "sites": [["K", "4i", 0.4543, 0, 0.7211], ["In", "4i", 0.1744, 0, 0.0688], ["Sb", "4i", 0.1866, 0, 0.7157], ["O", "2a", 0, 0, 0]]}}, "notes_on_the_results": {"notes": ["No moments survive from a start with parallel spins.", "The band gap is indirect, from a point near k = (0.59, 0, 0.06) to a point near k = (0.68, 0, −0.71). At their nearest, the two edges' k-points lie 0.25 Å⁻¹ apart. The least direct gap lies at a point near k = (0.74, 0, 0.23). Here k is in the reciprocal axes of the conventional cell."], "on_the_method": {"known_error": "On compounds with a large volume per atom in our tests, it missed measured formation enthalpies by 0.06 eV per atom and volumes by 1.7% on average. Its competing phases and elements may have used any of our builds. Put on one zero, their energies agreed within 0.13 meV per atom in nine of ten, but about one magnetic run in fifty ended in another state."}}, "run_times": {"relaxation_and_ground_state": ["The learned potential PET-MAD, first guess at the structure, which DFT may not use (7 atoms): 16 s on 4 vCPUs (AMD EPYC).", "r²SCAN+rVV10 single point, 3 runs (7 atoms): from 8 s (72 k-points) to 21 s (200 k-points) on 4 vCPUs (Intel Xeon), summing to 39 s.", "r²SCAN+rVV10 relaxation (7 atoms, 108 k-points, 7 steps): 9 s on 16 vCPUs (Intel Xeon).", "r²SCAN+rVV10 single point with band energies (7 atoms, 120 k-points, bands at 164 k-points): 10 s on 16 vCPUs (Intel Xeon).", "r²SCAN+rVV10 single point with band energies, 2 runs (7 atoms, 120 k-points): 11 s (bands at 22 k-points) and 12 s (bands at 33 k-points) on 4 vCPUs (Intel Xeon).", "r²SCAN+rVV10+SOC single point with band energies (7 atoms, 72 k-points, bands at 13 k-points): 12 s on 16 vCPUs (Intel Xeon).", "Together these used 13 vCPU-minutes."]}}